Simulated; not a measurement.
{"formula": "KNaSO4", "space_group": "P3m1", "property": "piezoelectric response", "method": {"name": "r²SCAN, from the Berry phases and stresses of strained cells, the Born charges and the vibrations at Γ, at 0 K", "program": "dft", "known_error": "In our tests of r²SCAN on three crystals like wurtzite, d₃₃ was 2 to 20% from the measured one, and a soft crystal's coefficients, or those whose electrons' and atoms' parts largely cancel, can be much further off."}, "notes": ["The remaining notes are on the crystal's structure and ground state.", "The gap in r²SCAN is typically 20 to 30% too narrow, by our tests."], "structure": {"cell": {"a": 5.581, "c": 7.16}, "sites": [["K", "1a", 0, 0, 0], ["K", "1b", "1/3", "2/3", 0.3328], ["Na", "1a", 0, 0, 0.4988], ["Na", "1c", "2/3", "1/3", 0.7011], ["S", "1b", "1/3", "2/3", 0.7718], ["S", "1c", "2/3", "1/3", 0.2258], ["O", "1b", "1/3", "2/3", 0.9756], ["O", "1c", "2/3", "1/3", 0.0205], ["O", "3d", 0.1891, 0.8109, 0.6981], ["O", "3d", 0.8107, 0.1893, 0.2984]], "relaxed_in": "r²SCAN", "starting_structure": "a calculated one from the Materials Project"}, "values": {"largest_longitudinal_e_C_per_m2": null, "largest_longitudinal_d_pC_per_N": null, "largest_shear_d_pC_per_N": null, "size_of_hydrostatic_d_pC_per_N": null, "largest_longitudinal_g_mV_m_per_N": null, "largest_thickness_coupling_k2_percent": null, "largest_shear_thickness_coupling_k2_percent": null, "largest_clamped_film_e31f_C_per_m2": null, "largest_harvesting_figure_GPa": null, "e_C_per_m2": null, "d_pC_per_N": null}, "ground_state": {"method": "r²SCAN", "program": "dft", "energy_above_hull_meV_per_atom": 14, "magnetic_order": "none"}, "notes_on_the_results": {"notes": ["No reliable coefficients were found. A vibration at Γ is imaginary, at 110i cm⁻¹, so in r²SCAN the crystal would distort, unless zero-point motion or heat holds it. The response to a strain is given only at a minimum. That vibration's kinetic energy is 100% O. Moving the atoms along the vibration at 110i cm⁻¹ would lower the space group to P3."]}, "run_times": {"this_property": ["r²SCAN DFPT Γ-point phonons, permittivity and Born charges with their ground state (14 atoms, 4×4×4 k-mesh, further k-points of its own for the field's response): 29 s on 16 vCPUs (AMD EPYC)."]}}